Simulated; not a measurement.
{"formula": "K2MgHfS4", "space_group": "P2/m", "property": "refractive index and optical absorption", "method": {"name": "r²SCAN by independent particles, moved to HSE06's gap, without excitons, local fields, phonons or spin–orbit coupling", "program": "dft", "known_error": "In our tests on 54 crystals with direct gaps over 1.2 eV, it missed the refractive index measured below the gap by 3% on average, while Abbe numbers were about a quarter too high, and absorption near the edge was often only half the measured."}, "notes": ["The onsets share the error of HSE06's gap. In our tests on 150 semiconductors to which it gave 1 to 4 eV, HSE06 missed the measured gap by 0.3 eV on average, and was up to about 1 eV too narrow in ionic ones.", "The remaining notes are on the crystal's structure and ground state.", "The gap in r²SCAN is typically 20 to 30% too narrow, by our tests."], "structure": {"cell": {"a": 6.628, "b": 3.811, "c": 7.573, "beta": 107.04}, "sites": [["K", "1a", 0, 0, 0], ["K", "1e", 0.5, 0.5, 0], ["Mg", "1f", 0, 0.5, 0.5], ["Hf", "1g", 0.5, 0, 0.5], ["S", "2m", 0.2396, 0, 0.6891], ["S", "2n", 0.2776, 0.5, 0.3048]], "relaxed_in": "r²SCAN", "starting_structure": "a calculated one from the Alexandria database"}, "values": {"refractive_index_at_long_wavelengths": 2.25, "electronic_permittivity": 5.08, "refractive_index_at_589_nm": 2.41, "refractive_index_at_589_nm_by_polarisation": {"at 32° from c": 2.26, "at 15° from a": 2.45, "along b": 2.51}, "birefringence_at_long_wavelengths": 0.149, "birefringence_at_589_nm": 0.259, "abbe_number": null, "onset_of_direct_absorption_at_1_per_μm_eV": 2.4, "onset_above_band_gap_eV": 0.06, "onset_of_direct_absorption_at_10_per_μm_eV": 3.64, "direct_absorption_at_589_nm_per_μm": 0, "efficiency_of_an_ideal_solar_cell_0.5_μm_thick_by_direct_absorption_percent": 12.3}, "ground_state": {"method": "r²SCAN", "program": "dft", "energy_above_hull_meV_per_atom": 0, "magnetic_order": "none"}, "notes_on_the_results": {"notes": ["Every transition is moved up by 0.57 eV, which makes the least direct gap 2.34 eV, as in HSE06. That is also its band gap.", "The transition across r²SCAN's least direct gap, at Γ, is weak: its Kane energy 2|p|²/m is 0.38 eV, as a mean over polarisations. That is summed over the 2 transitions within about 0.03 eV of the lowest. The first transition at that point whose mean Kane energy is 1 eV or more lies 1.30 eV higher.", "Some polarisation reaches 1 per μm at 2.35 eV, and at 3.66 eV all of them do, a spread of 1.31 eV. The first polarisation lies along b and the last at 30° from c, 90° apart. In between, the strongest absorption falls back to 1.7 per μm, at 3.06 eV.", "Up to 9 eV, the mean ε₂, smoothed by 0.1 eV, has peaks of 0.60 at 2.6 eV, 7.0 at 4.3 eV and 7.4 at 7.3 eV.", "The mean index rises by 0.1453 from 656 to 486 nm, for an Abbe number of 9.7, which doesn't count, since the crystal absorbs at or near those wavelengths.", "Sunlight (AM1.5G) offers 8.4 mA/cm² above the band gap of 2.34 eV, of which a film 500 nm thick on a mirror, with no reflection at its front, absorbs 6.6. With only the radiative loss of a perfect absorber with that gap, a film's efficiency would be 12.3%."]}, "run_times": {"this_property": ["HSE06 single point with band energies (8 atoms, 50 k-points, bands at 7 k-points): 14 s on 16 vCPUs (AMD EPYC).", "r²SCAN single point with independent-particle optics (8 atoms, 96 k-points, 48-point k-mesh for the optics, 79 bands, k·p interpolation between the k-points): 37 s on 4 vCPUs (AMD EPYC).", "r²SCAN single point with independent-particle optics (8 atoms, 96 k-points, 1 k-point for the optics, 20 empty bands): 11 s on 4 vCPUs (AMD EPYC).", "Together these used 6.9 vCPU-minutes."]}}